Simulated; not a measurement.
{"step": "CH2CC* → CHCC* + H*", "face": "RuAl(100)", "about": "Part of a network of reactions for the thermal atomic layer deposition of RuAl on itself. The slab was cut from the crystal at rev-vdW-DF2's lattice (a = 2.993 Å), and is 8.8 Å thick, with its lowest 57% of atoms held and Al outermost. In rev-vdW-DF2 it had the lowest surface energy of 8 endings of 5 low-index faces that aren't polar, each in its smallest cell, at chemical potentials midway between those of the film's equilibria with its two neighbouring solids. In rev-vdW-DF2's tests of this slab with Cl, CO and an adatom, a finer k-mesh than the energies' moved an energy of adsorption by up to 0.02 eV (0.9%), a wider cell (where the site was the same) by 0.02 eV (0.9%), and more held layers by 0.02 eV (1.2%), where the percentages are of those energies' mean size.", "method": "Plane-wave PAW DFT in our DFT code. rev-vdW-DF2 made the structures and vibrations, from starts that learned potentials proposed, and r²SCAN+rVV10, optB88-vdW and RPBE are single points on those structures. optB88-vdW is close kin to rev-vdW-DF2, so their agreement shows little, and RPBE has no dispersion, so it binds large fragments too weakly. A star marks what is adsorbed. Each fragment is alone in its cell on a clean face, where a film that grows is crowded and rough. Energies are electronic, with no zero-point energy unless they say so. The slab is Al48Ru36, with its lowest 48 atoms held, in a cell of 1.07 nm² by 25 Å, with a dipole correction. Its k-mesh is 2×2 shifted for structures and 3×3 for energies, which are extrapolated from a Gaussian smearing of 0.2 eV. Each energy had a search for lower electronic states. rev-vdW-DF2's also tested for a magnet, and the other methods have spin only where it found one. Wavenumbers are with the slab held still, so by the reduced mass the stretch of a bond to one of its atoms is too low, by up to about half where that atom is much the lighter. Reactants and products are each at their lowest found, and apart, from runs that aren't among those timed here. Atoms count as bonded within 1.22 times the sum of their covalent radii plus 0.1 Å, and hollows of different stacking aren't told apart.", "search": "The learned potential PET-MAD began 18 scans and 40 guesses with the bonds half made, and refined the lowest, which it also tried at 24 other places. Another learned potential climbed from 32 copies of the lowest tops. DFT tried 4 of the lowest paths, and a lower one may exist. Moves between sites and conformers are taken to be faster than the step. One calculator jumped between all these structures, which is the likely cause of any warning on its trajectory's energy.", "known_errors": ["Against 15 barriers of small molecules on Ru, Rh, Ir and NiAl, derived from measurements (three are those of functionals that match molecular beams, one of them RPBE), the mean absolute error was 0.41 eV (46% of the mean size) in rev-vdW-DF2, 0.50 (55%) in r²SCAN+rVV10, 0.35 (39%) in optB88-vdW and 0.16 (18%) in RPBE. On average rev-vdW-DF2 put the 7 from the gas 0.56 eV (77%) too low, the 5 splittings on the surface 0.29 eV (31%) too low and the 3 recombinations 0.28 eV (22%) too high. In rev-vdW-DF2, 29 differences between them of over 0.2 eV (0.87 on average) were 58% off, and 86% had the right sign. So rev-vdW-DF2 missed our pass mark (0.2 eV and 25%, with differences under 50% off and 85% right in sign). RPBE met it. Trends between faces are barely tested. No measured case had a halogen, a precursor or a large ligand, or was on Mo or a silicide.", "A random 162 steps were searched again on PET-MAD alone, about three times as hard and from another seed. In rev-vdW-DF2 its top was over 0.1 eV lower (about 14% of a typical barrier) in 24, and that much higher in 11. Only 10 of the lower ones were converged saddles that lead to the products, and those were at most 0.5 eV lower.", "As a test of the program alone, VASP made r²SCAN+rVV10 single points on the same structures for 1099 steps of smaller fragments without spin. Its barriers differed from our DFT code's by a mean 0.004 eV (0.6% of their mean size), and by at most 0.03."], "outcome": "The top is a saddle that was converged on DFT's forces, with a negative curvature along its mode. DFT relaxations from its two sides gave the structures before and after it. Those could stop at 0.05 eV/Å, so either may be a shelf and no true minimum.", "top_above_the_reactants_eV": {"rev-vdW-DF2": 1.36, "r²SCAN+rVV10": 1.24, "optB88-vdW": 1.41, "RPBE": 1.41, "range": "0.17 eV, 13% of their mean size (0.17 eV without RPBE)"}, "reaction_energy_eV": {"rev-vdW-DF2": 0.4, "r²SCAN+rVV10": 0.53, "optB88-vdW": 0.26, "RPBE": 0.27, "range": "0.27 eV, 74% of their mean size (0.27 eV without RPBE)", "signs": "agree"}, "rates": {"about": "By transition-state theory, at kT/h over the highest in free energy of the top and the two sides, with no tunnelling, diffusion or count of equivalent paths. Where two fragments meet, a constant is per site, and is to be multiplied by both coverages. The adsorbate's atoms vibrate harmonically on a rigid slab, with imaginary modes and those under 50 cm⁻¹ raised to that, which understates the entropy of what is loosely bound.", "°C": [200, 300, 400], "forward": {"rev-vdW-DF2_zero_point_change_to_the_top_eV": -0.19, "rev-vdW-DF2_prefactor_over_the_top_at_300_°C_per_s": "2.9e+13", "log10_rate_constant_per_s": {"rev-vdW-DF2": [0.9, 3.2, 4.8], "r²SCAN+rVV10": [2.2, 4.2, 5.7], "optB88-vdW": [0.3, 2.7, 4.4], "RPBE": [0.4, 2.8, 4.4], "range": [1.9, 1.5, 1.3], "range_without_RPBE": [1.9, 1.5, 1.3]}}, "backward": {"rev-vdW-DF2_zero_point_change_to_the_top_eV": -0.06, "rev-vdW-DF2_prefactor_over_the_top_at_300_°C_per_s": "1.3e+13", "log10_rate_constant_per_s": {"rev-vdW-DF2": [3.5, 5.2, 6.4], "r²SCAN+rVV10": [6.1, 7.4, 8.3], "optB88-vdW": [1.5, 3.6, 5.0], "RPBE": [1.6, 3.7, 5.1], "range": [4.6, 3.8, 3.3], "range_without_RPBE": [4.6, 3.8, 3.3]}}}, "in_rev-vdW-DF2": {"apart": {"CH2CC*": "C to 2 Al and 1 Ru; C to 2 Al; C to 1 Al", "CHCC*": "C to 2 Al (×2)", "H*": "H to 1 Al"}, "along_the_path": {"before": {"eV_against_the_top_on_the_structures_mesh": -1.3, "parting_C3–H4_Å": 1.1, "bonded": "C to 2 Al; C to 1 Al"}, "top": {"eV_against_the_top_on_the_structures_mesh": 0.0, "parting_C3–H4_Å": 1.52, "bonded": "C to 2 Al; C to 1 Al (×2); H to 1 Al"}, "after": {"eV_against_the_top_on_the_structures_mesh": -0.57, "parting_C3–H4_Å": 2.57, "bonded": "C to 2 Al; C to 1 Al (×2); H to 1 Ru"}}, "at_the_top": {"bonds_to_the_slab_Å": {"C1–Al(s)": [2.0, 2.03], "C2–Al(s)": [2.48], "C3–Al(s)": [2.11], "H4–Al(s)": [1.93]}, "own_bonds_Å": {"C1–C2": 1.31, "C2–C3": 1.33, "C3–H5": 1.09}, "bader_charge_e": -2.11, "bader_charges_e": {"C1": -1.09, "C2": -0.43, "C3": -0.51, "H4": -0.15, "H5": 0.07}, "work_function_eV": {"clean": 3.36, "with_it": 3.67}, "largest_move_of_a_slab_atom_Å": 0.19, "wavenumbers_cm-1": "1287i 139 168 322 333 342 448 554 629 885 905 1098 1202 1730 3107", "structure_Å": "C1 0.00 0.00 1.27; C2 1.09 -0.40 1.88; C3 2.35 -0.80 2.01; H4 2.78 -1.71 0.86; H5 2.95 -0.96 2.91; Al(s) 0.16 1.66 0.10; Al(s) -1.43 -0.78 0.10; Al(s) 2.80 0.09 0.15"}}, "run_times": ["a search for a fragment's poses with the learned potential PET-MAD (89 atoms): 535 s on 16 vCPUs (AMD EPYC).", "a search for a step's saddles with the learned potential PET-MAD (89 atoms): 447 s on 16 vCPUs (AMD EPYC).", "rev-vdW-DF2 search for a saddle and its ends in our DFT code, with the learned potential PET-MAD choosing the steps, 2 runs (89 atoms): 478 to 823 s each on 16 vCPUs (AMD EPYC).", "rev-vdW-DF2 relaxation of a slab in our DFT code (84 atoms): 28 s on 16 vCPUs (AMD EPYC).", "rev-vdW-DF2 single point on a slab in our DFT code, with a search for lower electronic states, 3 runs (84 to 89 atoms): 19 to 297 s each on 16 vCPUs (AMD EPYC).", "r²SCAN+rVV10 single point on a slab in our DFT code, with a search for lower electronic states, 2 runs (84 to 89 atoms): 89 to 161 s each on 16 vCPUs (AMD EPYC).", "optB88-vdW single point on a slab in our DFT code, with a search for lower electronic states, 2 runs (84 to 89 atoms): 42 to 60 s each on 16 vCPUs (AMD EPYC).", "RPBE single point on a slab in our DFT code, with a search for lower electronic states, 2 runs (84 to 89 atoms): 21 to 43 s each on 16 vCPUs (AMD EPYC).", "searches for saddles and their ends with a learned potential, and not DFT (89 atoms): 5 s on one shared H100.", "rev-vdW-DF2 force constants of an adsorbate by finite differences in our DFT code (89 atoms): 470 s on 16 vCPUs (AMD EPYC)."]}